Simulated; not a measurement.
{"formula": "CeCu2Zn3", "space_group": "P6/mmm", "property": "optical response and colour of a metal", "method": {"name": "r²SCAN", "program": "dft", "known_error": "In our tests on 21 metals, its reflectance near 633 nm missed the measured one by 4 percentage points in the median, but by 19 to 28 in copper, TiN and AuAl₂, and in an earlier test by 38 in VN."}, "notes": ["The spectrum is that of independent particles, without local fields or spin–orbit coupling. The free electrons' damping isn't calculated, but taken as 0.1 eV. The transitions between bands are smeared by 0.1 eV, and their lifetimes, which would smooth peaks and dips, are left out.", "A reflectance is a flat surface's at normal incidence, and the colour is that of its mirror reflection in daylight. They and ε are means over polarisations. The film is free-standing and has that mean ε, and the sunlight is AM1.5G. The sphere is far smaller than the wavelength, and a value for a range is a mean over photon energy.", "The lowest plasmon is taken as the first energy at which ε₁ rises through zero with an ε₂ under 2, or under 5 if that zero is sharp. The strongest peak of energy loss can lie far higher. Over 8 eV ε₁ often grazes zero, so the plasmon can be many eV wide, and another zero could have counted. Its energy hasn't been tested against measurement.", "The remaining notes are on the crystal's structure and ground state.", "r²SCAN leaves the 4f electron of trivalent Ce at the Fermi level, which can make an insulator a metal. A partly filled 4f shell has several states in r²SCAN, and a calculation can end in one that is up to 0.1 eV per atom above the lowest.", "r²SCAN can give a metal moments that are too large, or that the real one lacks, and can choose the wrong order."], "values": {"unscreened_plasma_energy_of_free_electrons_eV": 4.24, "least_unscreened_plasma_energy_over_polarisations_eV": 3.97, "polarisation_of_plasmon_and_onset": "along c", "lowest_plasmon_eV": 12.57, "interband_onset_eV": null, "reflectance_percent": {"450 nm": 44, "550 nm": 62, "633 nm": 67, "650 nm": 67}, "permittivity_at_633_nm": {"ε1": -11, "ε2": 16}, "interband_ε2": {"0.5 eV": 81, "0.75 eV": 58, "1 eV": 40, "1.25 eV": 31, "1.5 eV": 23, "2 eV": 15, "3 eV": 7.5, "5 eV": 8.7}, "plasmonic_quality_−ε1/ε2_at_633_nm": 0.72, "colour_CIELAB": {"L*": 83, "a*": -2, "b*": 17, "C*": 17}, "sunlight_absorbed_by_an_opaque_piece_percent": 35, "daylight_through_a_10_nm_film_percent": 34, "width_of_hyperbolic_range_eV": 0.0, "absorption_of_a_small_sphere_in_water_um2_per_um3": {"400 to 700 nm": 25, "700 to 1350 nm": 4.5}, "mean_interband_ε2_from_800_to_2500_nm": 43}, "structure": {"cell": {"a": 5.199, "c": 4.198}, "sites": [["Ce", "1a", 0, 0, 0], ["Cu", "2c", "1/3", "2/3", 0], ["Zn", "3g", 0.5, 0, 0.5]], "relaxed_in": "r²SCAN", "starting_structure": "a measured one from the Crystallography Open Database"}, "ground_state": {"method": "r²SCAN", "program": "dft", "energy_above_hull_meV_per_atom": 0, "magnetic_order": "antiferromagnetic"}, "notes_on_the_results": {"notes": ["The free electrons' plasma energy is 4.24 eV (4.1 across c and 4.6 along c). The plasmon is given for light polarised along c, where the crystal conducts best. That polarisation's ε₁ first rises through zero at 3.02 eV, but with an ε₂ of 5.7 that is too damped to count as a plasmon. The lowest zero that is sharp, or has little loss, is the plasmon at 12.57 eV.", "Up to 8 eV, the mean ε₂ of the transitions between bands has a local peak of 13 at 3.8 eV. For light polarised along c, the ε₂ of the transitions between bands is already over 1 at 0.3 eV, the lowest energy that is looked at, so no onset is given. A clear window, in which it stays under 1 just above the plasmon, is looked for only where the plasmon lies under 5 eV.", "At 633 nm, depending on the polarisation, it reflects 66% across c and 70% along c, a contrast of 5 points by the unrounded values.", "Between 0.5 and 5 eV, a small sphere of it in water absorbs with its most prominent peak at 2.76 eV, where its cross-section for each volume is 39 μm² per μm³ and ε is −2.6 + 5.6i for the polarisation that absorbs most. By 5 eV that cross-section has risen further, to 62. The sphere's plasmon needs ε₁ near −3.5 and a small ε₂.", "From 3.72 eV to 4.44 eV, ε₁ is negative for one polarisation and positive for another, and that is the widest of several such stretches. But to count as hyperbolic it has to be larger in size than ε₂ in both, and no such range is 0.05 eV wide. Within that stretch it comes nearest at 4.20 eV, where ε is −3.4 + 13i across c and 2.3 + 11i along c.", "r²SCAN puts the filled d bands of Cu too high, so any transitions from them begin too low, in a true metal by some tenths of an eV. These are the figures of the magnetic order that is given, and can change much with that order. The plasma energy and colour can be far off if the moments are false. Correlation, which makes the electrons of a narrow f band heavier, is left out, so the real plasma energies are probably lower. Its magnetic order, with its orbitals, has less symmetry than the structure, and so adds to any difference between polarisations. Domains, or warmth, would average that part out. r²SCAN misplaces the f levels of Ce, so the transitions from or to them are unreliable."]}, "run_times": {"this_property": ["r²SCAN single point with independent-particle optics (12 atoms, 448 k-points, 83 empty bands, spin-polarised): 76 min on 16 vCPUs (AMD EPYC)."]}}